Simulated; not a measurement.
{"formula": "W2Cr3Ge", "space_group": "R-3m", "property": "electric field gradients and quadrupole couplings", "method": {"name": "r²SCAN", "program": "dft", "known_error": "In our tests on 74 crystals, none a known magnet or with a U, 83 quadrupole couplings lay typically 10% from the measured ones, but small ones can be far off, and in four salts with nearly degenerate d orbitals Fe's Mössbauer splittings were mostly 1.6 to 3 times too large."}, "notes": ["The gradients are for atoms at rest. Vzz is the tensor's principal value of largest size. A coupling is the size of eQVzz/h, for the isotope's tabulated quadrupole moment Q (Stone, IAEA, INDC(NDS)-0833, 2021).", "Spin–orbit coupling is left out, which can move the gradients at and beside W. In our tests it moved some heavy elements' by next to nothing, and Bi's in Bi₂Se₃ by over half.", "We haven't compared a gradient at W with measurement, so the known error doesn't cover it.", "The remaining notes are on the crystal's structure and ground state.", "r²SCAN puts the magnetic metals Cr, Fe and Co too low in energy beside many of their compounds, so one that has been made can seem unstable, most of all where that element is among its competing phases."], "caution": "Some of these results are doubtful; see the notes after them.", "structure": {"cell": {"a": 4.755, "c": 12.158}, "sites": [["W", "6c", 0, 0, 0.3778], ["Cr", "9d", 0.5, 0, 0.5], ["Ge", "3a", 0, 0, 0]], "relaxed_in": "r²SCAN", "starting_structure": "a calculated one from the Alexandria database"}, "values": {"sites": {"W": {"Vzz_1e21_V_per_m2": -9.82, "asymmetry": 0.07}, "Cr": {"Vzz_1e21_V_per_m2": 5.38, "asymmetry": 0.51, "isotope": "53Cr", "quadrupole_coupling_size_MHz": 19.5, "highest_NQR_line_MHz": 10.2}, "Ge": {"Vzz_1e21_V_per_m2": -10.8, "asymmetry": 0.04, "isotope": "73Ge", "quadrupole_coupling_size_MHz": 51.4, "highest_NQR_line_MHz": 8.57}}}, "ground_state": {"method": "r²SCAN", "program": "dft", "energy_above_hull_meV_per_atom": 152, "magnetic_order": "ferrimagnetic", "kind_of_order_is_decided_in_this_method": false}, "notes_on_the_results": {"notes": ["By Löwdin's projections, Cr's d orbitals hold 5.23 electrons, and dxy + dx²−y² − (dxz + dyz)/2 − dz² is +0.13, with z along the axis of Vzz. These counts move charge from anions to cations, so they compare only between sites with like neighbours, and to about 0.03 electron. A positive imbalance makes Vzz more positive, but uneven p orbitals, which aren't counted, often outweigh it.", "At W and Ge, a coarser mesh of k-points may change the gradient by up to a quarter, or by 0.04 × 10²¹ V/m² where it is small.", "The gradients are those of the magnetic state, whose order, uneven filling of the orbitals or slight distortion can give a site a gradient or an asymmetry that the structure's symmetry forbids. Where it makes a site's atoms differ, the largest is given. Vzz runs from +4.98 to +5.38 at Cr. An NQR line leaves out the hyperfine field of that order, which would split it.", "The remaining notes are on the crystal's structure and ground state.", "DFT often gives a metal weak moments that the real one lacks, so this one's may not be real."]}, "run_times": {"this_property": ["r²SCAN single point with electric field gradients, 2 runs (12 atoms, spin-polarised): 3.4 min (576 k-points) and 4.7 min (1,200 k-points) on 16 vCPUs (Intel Xeon).", "r²SCAN single point (12 atoms, 576 k-points, spin-polarised): 88 s on 16 vCPUs (AMD EPYC).", "Together these used 2.6 vCPU-hours."]}}